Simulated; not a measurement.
{"material": "amorphous SiO₂/largely crystalline HfO₂ with an oxide layer of Mg, at 3.6×10¹⁴ cations/cm²", "family": "thinner and thicker dipole layers between amorphous silica and largely crystalline hafnia", "design": {"dopant": "Mg", "codopant": null, "share": 50, "cations": 4}, "added_cations_1e14_per_cm2": {"Mg": 3.63}, "method": "Learned potentials made this structure. NEP89 quenched the two films, and PET-MAD relaxed them, and then, with every mass set to 25 u, melted the middle of the stack at 5000 K, held it at 3200 K for 4.5 ps, cooled it to 1400 K in 9 ps and then to 100 K, and relaxed it. r²SCAN at 500 eV (PAW, Γ point, dipole correction) then relaxed it for up to 12 steps, towards 0.12 eV/Å. Atoms tagged 0 stayed where the potentials put them, and those tagged 2 moved as one body. The undoped stacks' and crystalline oxides' values were calculated beforehand in the DFT code, with the same PAW files. A threshold shift is the vacuum step of a blank, which is the same stack with a layer of HfO₂, less this stack's. The blank's layer has as many cations as this one. What HSE06 adds to the blank is taken from a blank with eight. No cell was tested for whether bonds still join the silica to the hafnia.", "check_against_measurements": "At this dose the method failed its check. With La, Al and Y, mean shifts from the blank were 0.165 V off, where predicting no shift gives 0.166, though the three came out in the measured order. From the stack with no layer, which wasn't the check's zero, they were 0.05 V off. The measured values were interpolated or scaled from other doses, and the other elements and quantities are unchecked at this one. Measured with Mg alone, in other stacks: −0.2 V (Ritzenthaler et al., ICICDT 2015) and −0.5 V (Sato et al., VLSI Symposium 2008), both at unknown doses.", "limits": "There is no silicon channel, gate metal or fixed charge, and the layer was put at the interface by hand. The potentials have no explicit long-range electrostatics. PET-MAD's energies favour large dipoles more than r²SCAN's do, so it probably exaggerates differences between layers. The slab's free faces can set its gap. The melt's height is fixed by an assumed volume for each oxide, which the added thickness mostly repeats.", "note": "This is one small glass. Its step scatters from glass to glass by 0.6 to 1.2 V, depending on the layer, so only the mean of many is a prediction. A state's shares are as the DFT code divides it among the atoms, and another division would give other shares.", "zero_of_the_shifts": "The blank only adds HfO₂ to HfO₂, which should shift nothing, yet its vacuum step lies 0.21 ± 0.05 V from that of the stack with no layer, for an unknown cause. So the zero of these shifts is unsure by about that much, and those from the blank were mostly more negative than the measured ones.", "threshold_shift_of_all_cells_V": {"mean": -0.235, "standard_error": 0.078, "cells": 127, "mean_from_the_stack_with_no_layer": -0.021}, "r2SCAN": {"vacuum_step_hafnia_less_silica_eV": -1.356, "slab_gap_eV": 4.232, "highest_filled_state_shares": {"Si": 0.03, "O": 0.95, "Hf": 0.01, "Mg": 0.01}, "lowest_empty_state_shares": {"Si": 0.0, "O": 0.4, "Hf": 0.6, "Mg": 0.0}, "threshold_shift_V": -1.052, "largest_force_left_eV_per_angstrom": 0.111, "dopants": {"Mg": {"effective_coordination_number": 4.08, "oxygen_bond_angstrom": 1.967, "share_of_its_oxygens_on_Si": 0.73, "share_of_its_oxygens_on_Hf": 0.67}}, "Si_O_Si_bridges": 42, "oxygens_on_one_Si": 12, "O_O_bonds": 0}, "structure_from_the_learned_potentials": {"cell_angstrom": [10.5, 10.5, 27.0], "elements": "Si O O O O O Si O O O O O Si Si O Si O O O Si O O O Si O Si Si Si O O Si Si O Si Si Si O O O Si Si O Si O O Si O O O O O Si O Si O O O O Si O Si O Si O O O O O O O O O O O O O O O Hf Hf O O O O O Hf Hf Hf Hf O O O O O O O Hf O Hf Hf O Hf O Hf Hf O O O O O Hf O O O O O O Hf O O O Hf O O Hf Hf O Hf O O Hf O Hf Hf O Hf O O O O O O Hf Hf O Mg Mg O O Mg Mg O", "tags": "11011111001111111000010010000111011000100000100000101010101000101110011111122212122121211121221121222221222111211212211212111112221221221112221111111111", "positions_angstrom": [[9.839, 0.831, 11.497], [3.593, 4.706, 12.016], [5.498, 1.942, 7.751], [5.194, 7.518, 11.857], [8.348, 1.051, 12.106], [3.371, 7.512, 10.084], [2.293, 6.56, 9.38], [0.423, 1.05, 12.74], [8.62, 5.064, 6.652], [3.021, 6.167, 7.958], [2.969, 1.239, 12.051], [9.994, 6.997, 11.09], [4.7, 8.267, 10.518], [6.99, 0.93, 13.044], [3.141, 5.957, 14.478], [9.593, 8.469, 11.717], [7.779, 5.664, 11.877], [2.45, 4.68, 5.749], [6.457, 4.384, 7.98], [3.416, 8.642, 6.213], [3.221, 0.674, 7.391], [8.211, 5.975, 9.24], [1.993, 8.897, 7.008], [6.089, 3.212, 6.929], [9.684, 8.735, 13.279], [8.752, 9.887, 7.274], [2.376, 6.126, 6.443], [6.188, 8.374, 7.763], [5.011, 3.895, 5.926], [4.073, 1.632, 9.856], [2.041, 4.898, 11.839], [4.304, 0.864, 11.262], [9.232, 0.253, 5.974], [8.454, 6.559, 10.72], [1.734, 6.772, 14.208], [0.744, 7.982, 7.535], [3.233, 3.182, 7.744], [9.786, 8.64, 7.446], [1.031, 7.527, 9.039], [7.53, 5.58, 7.768], [8.826, 3.444, 6.553], [0.48, 1.343, 7.592], [0.002, 1.269, 6.032], [3.533, 9.895, 5.182], [1.764, 5.334, 10.272], [3.462, 3.5, 6.145], [7.404, 2.807, 6.081], [4.726, 8.61, 7.146], [8.807, 0.345, 8.593], [3.287, 2.171, 5.238], [8.467, 5.08, 14.437], [3.953, 1.818, 8.293], [10.095, 9.812, 10.958], [2.821, 0.724, 5.785], [1.326, 3.45, 12.183], [9.991, 2.781, 5.625], [6.935, 1.953, 14.281], [9.069, 2.975, 8.095], [7.404, 5.759, 13.482], [6.768, 6.92, 7.345], [9.789, 1.638, 8.652], [0.836, 6.633, 6.605], [1.8, 2.042, 12.835], [7.237, 9.408, 7.1], [4.377, 9.79, 10.956], [10.168, 1.797, 10.224], [6.64, 3.536, 16.155], [3.229, 7.18, 5.532], [1.272, 0.677, 5.271], [8.003, 8.167, 11.126], [6.949, 9.928, 13.67], [5.879, 8.373, 9.371], [1.069, 5.428, 17.904], [9.066, 5.3, 18.137], [8.947, 1.542, 18.094], [10.133, 5.312, 21.769], [2.076, 5.318, 21.808], [7.644, 3.57, 20.0], [2.439, 1.826, 16.327], [0.928, 0.063, 21.389], [9.15, 10.374, 15.8], [10.17, 3.562, 19.811], [2.077, 8.812, 21.808], [4.011, 3.547, 16.001], [4.877, 5.324, 21.75], [10.291, 10.477, 17.603], [3.508, 8.817, 20.273], [0.06, 3.579, 17.74], [2.54, 5.231, 16.399], [3.985, 8.971, 18.146], [4.879, 1.824, 21.751], [9.116, 8.84, 18.209], [10.17, 7.064, 19.812], [4.919, 7.069, 19.791], [1.008, 1.723, 17.858], [6.306, 1.898, 17.938], [8.761, 5.32, 20.296], [0.902, 6.38, 15.571], [8.76, 1.82, 20.296], [0.928, 7.065, 21.39], [7.646, 7.072, 20.0], [6.169, 0.072, 21.383], [4.878, 8.821, 21.747], [2.602, 9.006, 16.307], [0.929, 3.564, 21.39], [2.39, 0.064, 19.99], [4.918, 3.567, 19.795], [1.084, 8.677, 17.578], [7.209, 7.326, 13.967], [3.792, 5.198, 18.122], [6.17, 3.571, 21.383], [6.288, 5.474, 17.58], [6.128, 8.057, 16.516], [7.318, 5.322, 21.813], [3.772, 1.863, 18.072], [2.392, 3.567, 19.993], [10.133, 8.82, 21.767], [7.646, 8.791, 15.494], [2.283, 2.024, 14.334], [2.08, 1.813, 21.808], [6.696, 10.466, 16.436], [6.17, 7.072, 21.38], [3.372, 7.16, 16.573], [1.913, 8.421, 14.391], [4.986, 7.051, 17.71], [7.998, 5.123, 16.381], [1.239, 0.101, 15.955], [3.509, 1.817, 20.276], [7.32, 1.823, 21.818], [7.642, 0.073, 20.001], [5.208, 3.632, 17.669], [7.318, 8.823, 21.814], [3.508, 5.319, 20.276], [5.108, 0.218, 17.674], [2.389, 7.067, 19.988], [8.76, 8.823, 20.294], [8.746, 7.154, 16.254], [1.351, 6.134, 12.757], [9.136, 3.397, 16.364], [4.917, 0.07, 19.794], [10.138, 1.814, 21.764], [10.168, 0.06, 19.809], [10.264, 7.082, 17.631], [7.726, 1.753, 16.43], [5.678, 1.238, 12.072], [5.524, 3.383, 14.527], [0.238, 9.984, 14.336], [3.814, 0.148, 16.117], [1.408, 3.581, 16.225], [6.695, 8.45, 12.523], [4.476, 6.024, 12.986], [5.966, 5.048, 13.692]]}, "structure_after_r2SCAN": {"cell_angstrom": [10.5, 10.5, 27.0], "elements": "Si O O O O O Si O O O O O Si Si O Si O O O Si O O O Si O Si Si Si O O Si Si O Si Si Si O O O Si Si O Si O O Si O O O O O Si O Si O O O O Si O Si O Si O O O O O O O O O O O O O O O Hf Hf O O O O O Hf Hf Hf Hf O O O O O O O Hf O Hf Hf O Hf O Hf Hf O O O O O Hf O O O O O O Hf O O O Hf O O Hf Hf O Hf O O Hf O Hf Hf O Hf O O O O O O Hf Hf O Mg Mg O O Mg Mg O", "tags": "11011111001111111000010010000111011000100000100000101010101000101110011111122212122121211121221121222221222111211212211212111112221221221112221111111111", "positions_angstrom": [[9.963, 0.76, 11.454], [3.694, 4.547, 11.719], [5.498, 1.942, 7.751], [5.292, 7.331, 11.772], [8.422, 0.92, 11.91], [3.379, 7.458, 10.106], [2.286, 6.544, 9.368], [0.509, 1.014, 12.73], [8.62, 5.064, 6.652], [3.021, 6.167, 7.958], [2.952, 1.087, 11.887], [10.116, 6.952, 11.115], [4.739, 8.17, 10.513], [7.141, 0.78, 12.931], [3.427, 5.725, 14.269], [9.704, 8.413, 11.747], [7.91, 5.56, 11.715], [2.45, 4.68, 5.749], [6.457, 4.384, 7.98], [3.416, 8.642, 6.213], [3.221, 0.674, 7.391], [8.314, 6.01, 9.165], [1.993, 8.897, 7.008], [6.089, 3.212, 6.929], [9.829, 8.674, 13.324], [8.752, 9.887, 7.274], [2.376, 6.126, 6.443], [6.188, 8.374, 7.763], [5.011, 3.895, 5.926], [4.194, 1.514, 9.826], [2.136, 4.791, 11.708], [4.38, 0.763, 11.243], [9.232, 0.253, 5.974], [8.597, 6.539, 10.652], [2.065, 6.624, 14.087], [0.744, 7.982, 7.535], [3.233, 3.182, 7.744], [9.786, 8.64, 7.446], [1.045, 7.541, 9.042], [7.53, 5.58, 7.768], [8.826, 3.444, 6.553], [0.48, 1.343, 7.592], [0.002, 1.269, 6.032], [3.533, 9.895, 5.182], [1.734, 5.281, 10.189], [3.462, 3.5, 6.145], [7.404, 2.807, 6.081], [4.726, 8.61, 7.146], [8.807, 0.345, 8.593], [3.287, 2.171, 5.238], [8.778, 4.936, 14.196], [3.953, 1.818, 8.293], [10.272, 9.728, 10.984], [2.821, 0.724, 5.785], [1.408, 3.377, 12.128], [9.991, 2.781, 5.625], [7.299, 1.797, 14.156], [9.069, 2.975, 8.095], [7.644, 5.621, 13.334], [6.768, 6.92, 7.345], [9.789, 1.638, 8.652], [0.836, 6.633, 6.605], [1.913, 1.975, 12.752], [7.237, 9.408, 7.1], [4.474, 9.674, 11.036], [10.274, 1.743, 10.197], [7.183, 3.413, 15.983], [3.229, 7.18, 5.532], [1.272, 0.677, 5.271], [8.128, 8.127, 11.119], [7.139, 9.783, 13.541], [5.901, 8.343, 9.365], [1.654, 5.292, 17.769], [9.648, 5.164, 17.926], [9.559, 1.458, 17.894], [10.765, 5.175, 21.57], [2.708, 5.18, 21.609], [8.276, 3.432, 19.801], [2.968, 1.683, 16.142], [1.56, -0.075, 21.19], [9.693, 10.267, 15.633], [10.802, 3.424, 19.612], [2.709, 8.674, 21.609], [4.527, 3.394, 15.833], [5.51, 5.186, 21.551], [10.87, 10.338, 17.422], [4.14, 8.679, 20.075], [0.593, 3.438, 17.541], [3.074, 5.107, 16.261], [4.524, 8.828, 17.935], [5.511, 1.686, 21.553], [9.71, 8.708, 18.006], [10.802, 6.926, 19.613], [5.551, 6.931, 19.592], [1.596, 1.585, 17.671], [6.884, 1.756, 17.75], [9.393, 5.182, 20.097], [1.334, 6.27, 15.514], [9.393, 1.682, 20.097], [1.56, 6.927, 21.192], [8.278, 6.934, 19.802], [6.801, -0.066, 21.184], [5.51, 8.684, 21.549], [3.159, 8.852, 16.102], [1.562, 3.426, 21.192], [3.022, -0.074, 19.791], [5.55, 3.43, 19.596], [1.675, 8.524, 17.391], [7.472, 7.17, 13.856], [4.374, 5.082, 17.925], [6.803, 3.433, 21.184], [6.852, 5.346, 17.375], [6.775, 7.985, 16.465], [7.95, 5.184, 21.614], [4.367, 1.713, 17.875], [3.025, 3.43, 19.794], [10.765, 8.682, 21.569], [8.199, 8.68, 15.276], [2.577, 1.946, 14.181], [2.712, 1.676, 21.609], [7.265, 10.358, 16.23], [6.803, 6.934, 21.181], [4.034, 7.024, 16.243], [2.288, 8.26, 14.229], [5.568, 6.929, 17.509], [8.536, 5.012, 16.18], [1.79, -0.056, 15.776], [4.142, 1.679, 20.077], [7.953, 1.686, 21.619], [8.274, -0.064, 19.803], [5.771, 3.485, 17.485], [7.95, 8.685, 21.615], [4.141, 5.181, 20.077], [5.68, 0.066, 17.461], [3.022, 6.929, 19.79], [9.392, 8.685, 20.095], [9.28, 7.027, 16.035], [1.543, 6.031, 12.673], [9.687, 3.294, 16.126], [5.549, -0.068, 19.596], [10.77, 1.676, 21.565], [10.801, -0.078, 19.61], [10.829, 6.937, 17.419], [8.28, 1.638, 16.249], [5.726, 1.155, 12.113], [5.974, 3.225, 14.422], [0.663, 9.87, 14.205], [4.366, 0.005, 15.905], [1.965, 3.462, 16.086], [6.745, 8.285, 12.485], [4.694, 5.724, 12.747], [6.22, 4.88, 13.528]]}, "run_times": ["melt and quench of 2 cells with the learned potential PET-MAD, 64 runs (152 atoms): 2,771 to 5,399 s each on 4 vCPUs (AMD EPYC, Intel Xeon).", "r²SCAN relaxation, 128 runs (152 atoms): 72 to 537 s each on 16 vCPUs (AMD EPYC, Intel Xeon).", "HSE06 single point, 4 runs (152 atoms): 340 to 747 s each on 16 vCPUs (AMD EPYC, Intel Xeon)."]}